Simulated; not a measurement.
{"what": "Decomposition of AlI in the gas", "formula": "AlI", "about": "The first step by which one uncharged molecule falls into two, in the gas, which competes with atomic layer deposition. Routes of several steps, chains of radicals, reactions between molecules and those on surfaces weren't searched, and any of them can be far faster. The molecule is a precursor, a co-reactant or a possible by-product of a cycle that deposits a conductor, and may never have been made. Formulas show which atoms are joined, and no multiple bonds.", "method": {"program": "The DFT code, in Gaussian basis sets, with all electrons and scalar relativity (X2C), but for the values that are marked as in plane waves.", "search": "The learned potential OrbMol-v2 searched each species' shapes, conformers and spins. It also ranked the breaking of every bond outside a ring, and the usual eliminations, in which an atom or group moves through a ring of up to six to another that then leaves. It sought the saddles of up to six with low products. DFT followed the loss of each ligand from a metal, and what the potential found likeliest of the rest. Retro-ene steps, those that break two bonds of a ring, and most within one alkyl group weren't searched.", "structures": "The lowest few forms of each low spin, and the saddles, were relaxed in PBE0-D3(BJ), which also gave the harmonic vibrations. That used x2c-TZVPPall on C and H, and the energies' basis on other atoms.", "energies": "Single points on those structures, each with a search for lower electronic states, in x2c-TZVPPall (quadruple zeta from K on) with added diffuse functions, and with no counterpoise correction. Open shells are unrestricted, and so is a singlet where that lowers it. Each species has the spin that is lowest in ωB97M-V, which is the main method, and a saddle has the molecule's. ωB97M(2) is a double hybrid, which can fail badly for a partly filled d shell.", "CCSD(T)": "On restricted Hartree–Fock orbitals, in x2c-TZVPPall, plus MP2's change on going to x2c-QZVPPall with added diffuse functions. Hf to Hg instead have cc-pwCVTZ-PP and cc-pwCVQZ-PP, with core potentials. The valence is correlated, with any shells just under it. It isn't extrapolated to a complete basis.", "plane_waves": "Four functionals that are used on metals' surfaces are shown for comparison, and enter no rate. They are PAW single points on the same structures and spins, with 10 Å or more between periodic images, and cutoffs centred on 510 or 570 eV. RPBE has no dispersion, and optB88-vdW is close kin to rev-vdW-DF2, so their agreement shows little.", "thermal_terms": "An ideal gas of rigid rotors with unscaled harmonic vibrations, in one conformer. The entropy of modes under about 100 cm⁻¹ is damped by Grimme's formula. All the methods share these terms, and the spin–orbit shift.", "charges_and_bond_orders": "Intrinsic charges come from the DFT code's own form of intrinsic atomic orbitals, and bond orders are Wiberg–Mayer indices in similar orbitals.", "rates": "A channel with a saddle has transition-state theory's rate, with no tunnelling. One without is a rough ceiling, as no path was calculated: the equilibrium constant, times the rate at which its products would rejoin at every collision of hard spheres 5 Å across. That ceiling and kT/h cap every channel. A barrier to rejoining, a change of spin or the need to line up can make the real rate lower by powers of ten. Each is then slowed to 100 Pa of N2 by Lindemann and Hinshelwood's formula, with strong collisions and harmonic states. They're forward rates alone, and an error of 10 kJ/mol changes one 8-fold at 300 °C. The shared entropies' error can be tenfold too, and isn't in the spread."}, "check_against_measurements": "On 36 measured main-group bond enthalpies (nearly all to H, halogens or alkyls, and none of them to Ga or In), ωB97M-V is off by a mean of 10 kJ/mol (3.1%), and passes the marks that were set beforehand. Those had too few cases like this molecule's fastest channel to check it. Against 5 measured rates of silanes' and aluminium alkyls' eliminations at high pressure, the rates were off by a mean factor of 18.1 in ωB97M-V, 19.8 in PBE0-D3(BJ) and 86.0 in r²SCAN-D4. As free-energy barriers, in ωB97M-V, 8 differences between them of over 0.2 eV (0.68 on average) were 29% off, and 100% had the right sign. So ωB97M-V missed our pass mark (tenfold, with differences under 50% off and 85% right in sign). No transition metal's rate was checked, nor the slowing at low pressure.", "searched": {"starts_of_the_molecule": 8, "channels_ranked_by_the_learned_potential": 1, "saddles_sought": 0, "saddles_that_it_found": 0}, "channels": [{"reaction": "AlI → Al + I", "how": "a ligand leaves the metal", "products_less_the_molecule": {"enthalpy_at_298_K_kJ_per_mol": {"ωB97M-V": 355.4, "PBE0-D3(BJ)": 353.6, "r²SCAN-D4": 352.1, "ωB97M(2)": 361.2, "CCSD(T)": 351.4}, "agreement": "They agree on its sign, and span 10 kJ/mol, or 3% of ωB97M-V's.", "the_same_in_plane_waves": {"rev-vdW-DF2": 352.6, "r²SCAN+rVV10": 351.9, "optB88-vdW": 350.0, "RPBE": 333.9}, "spin–orbit_shift_within_those_kJ_per_mol (self-consistent two-component PBE0's)": -32.6, "PBE0-D3(BJ)_entropy_at_298_K_and_1_bar_J_per_mol_K": 97}, "ceiling_on_the_forward_rate_at_300_°C": {"log10_per_s_in_100_Pa_of_N2": {"ωB97M-V": -25.2, "PBE0-D3(BJ)": -25.1, "r²SCAN-D4": -24.9, "ωB97M(2)": -25.8, "CCSD(T)": -24.9}, "in_ωB97M-V": {"at_high_pressure": {"log10_per_s": -17.4, "Arrhenius_energy_kJ_per_mol": 355, "log10_of_the_prefactor_per_s": 14.9}, "log10_of_the_share_of_10_Pa_of_this_reactant_that_this_step_alone_would_split_at_equilibrium": -11.6}}}], "these_channels_together": {"conditions": "10 Pa of the vapour in 100 Pa of N2. In ωB97M-V at 300 °C the fastest is AlI → Al + I, which has only a ceiling. It's for single molecules, with no oligomer counted.", "fastest_of_them_at_300_°C": "the same in every method", "log10_of_the_ceiling_on_the_forward_rate_per_s": {"100 °C": {"ωB97M-V": -42.3, "PBE0-D3(BJ)": -42.1, "r²SCAN-D4": -41.9, "ωB97M(2)": -43.1, "CCSD(T)": -41.8}, "200 °C": {"ωB97M-V": -32.0, "PBE0-D3(BJ)": -31.8, "r²SCAN-D4": -31.6, "ωB97M(2)": -32.6, "CCSD(T)": -31.5}, "300 °C": {"ωB97M-V": -25.2, "PBE0-D3(BJ)": -25.1, "r²SCAN-D4": -24.9, "ωB97M(2)": -25.8, "CCSD(T)": -24.9}, "400 °C": {"ωB97M-V": -20.5, "PBE0-D3(BJ)": -20.4, "r²SCAN-D4": -20.2, "ωB97M(2)": -20.9, "CCSD(T)": -20.2}}, "spread_across_methods_in_powers_of_ten": {"100 °C": 1.4, "200 °C": 1.1, "300 °C": 0.9, "400 °C": 0.8}, "°C_at_which_the_ceiling_on_the_forward_rate_reaches_0.01_per_s": {"ωB97M-V": "over 800", "PBE0-D3(BJ)": "over 800", "r²SCAN-D4": "over 800", "ωB97M(2)": "over 800", "CCSD(T)": "over 800"}, "°C_at_which_AlI → Al + I_alone_would_split_1%_of_10_Pa_of_its_reactant_at_equilibrium": {"ωB97M-V": "over 800", "PBE0-D3(BJ)": "over 800", "r²SCAN-D4": "over 800", "ωB97M(2)": "over 800", "CCSD(T)": "over 800"}}, "species": [{"species": "AlI", "spin_in_ωB97M-V": "singlet", "in_PBE0-D3(BJ)": {"ligands": [{"ligand": "I", "count": 1, "distances_Å": {"Al–I": [2.556]}, "summed_bond_order": 1.24, "intrinsic_charge_e": -0.24}], "centre's_charge_e": {"intrinsic": 0.24, "Bader": 0.77}, "dipole_moment_D": 1.82, "highest_filled_level_eV": -6.76, "orbital_gap_eV": 4.81, "zero_point_energy_kJ_per_mol": 1.9, "entropy_at_298_K_J_per_mol_K": 248, "atoms_Å": "Al 0.000 0.000 0.000; I -1.262 1.997 -0.976"}}, {"species": "Al", "spin_in_ωB97M-V": "doublet"}, {"species": "I", "spin_in_ωB97M-V": "doublet"}], "relaxed_again_in_plane_waves": {"method": "From the same search, relaxed in rev-vdW-DF2 with the spin held, and with vibrations by finite differences. Its entropy is harmonic, at 1 bar, with softer modes raised to 50 cm⁻¹.", "species": [{"species": "AlI", "in_rev-vdW-DF2": {"spin": "singlet", "entropy_at_298_K_J_per_mol_K": 248, "wavenumbers_cm⁻¹_(imaginary_as_negative)": "296"}}]}, "run_times": ["search over shapes, conformers and spins, with the learned potential OrbMol-v2 (2 atoms): 12 s on 4 vCPUs (AMD EPYC).", "rev-vdW-DF2 relaxations and vibrations in plane waves, in the DFT code (2 atoms): 82 s on 8 vCPUs (AMD EPYC).", "single points in four functionals in plane waves, in the DFT code, 4 runs (1 to 2 atoms): 48 to 881 s each on 8 vCPUs (AMD EPYC).", "PBE0-D3(BJ) relaxations and vibrations, in the DFT code, 3 runs (1 to 2 atoms): 8 to 12 s each on 4 vCPUs (AMD EPYC).", "single points in four functionals, with PBE0's charges and bond orders, in the DFT code, 3 runs (1 to 2 atoms): 8 to 21 s each on 4 vCPUs (AMD EPYC).", "survey of the ways to fall apart, with the learned potential OrbMol-v2 (2 atoms): 21 s on 4 vCPUs (AMD EPYC).", "PBE0 single points without and with spin–orbit coupling, in the DFT code, 3 runs (1 to 2 atoms): 5 to 7 s each on 4 vCPUs (AMD EPYC).", "CCSD(T) in a triple-zeta basis, and MP2 in a quadruple-zeta one, in the DFT code, 3 runs (1 to 2 atoms): 5 to 6 s each on 4 vCPUs (AMD EPYC)."]}